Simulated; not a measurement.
{"formula": "Cs2PuI6", "space_group": "Fm-3m", "property": "electric field gradients and quadrupole couplings", "method": {"name": "r²SCAN+U (U = 1 eV on Pu)", "program": "dft", "known_error": "In our tests on 74 crystals, none a known magnet or with a U, 83 quadrupole couplings lay typically 10% from the measured ones, but small ones can be far off, and in four salts with nearly degenerate d orbitals Fe's Mössbauer splittings were mostly 1.6 to 3 times too large."}, "notes": ["The gradients are for atoms at rest. Vzz is the tensor's principal value of largest size. A coupling is the size of eQVzz/h, for the isotope's tabulated quadrupole moment Q (Stone, IAEA, INDC(NDS)-0833, 2021).", "Spin–orbit coupling is left out, which can move the gradients at and beside Pu and I. In our tests it moved some heavy elements' by next to nothing, and Bi's in Bi₂Se₃ by over half.", "The gradients are those of the magnetic state, whose order, uneven filling of the orbitals or slight distortion can give a site a gradient or an asymmetry that the structure's symmetry forbids. Where it makes a site's atoms differ, the largest is given. An NQR line leaves out the hyperfine field of that order, which would split it.", "The remaining notes are on the crystal's structure and ground state.", "r²SCAN+U can choose the wrong magnetic order, or give one to a crystal that really has none."], "caution": "The crystal's structure or ground state is in some doubt; see the notes after the results.", "values": {"sites": {"Cs": {"Vzz_1e21_V_per_m2": 0.54, "asymmetry": 0.01, "isotope": "133Cs", "quadrupole_coupling_size_MHz": 0.044, "highest_NQR_line_MHz": 0.01}, "Pu": {"Vzz_1e21_V_per_m2": null}, "I": {"Vzz_1e21_V_per_m2": 15.9, "asymmetry": 0.1, "isotope": "127I", "quadrupole_coupling_size_MHz": 264, "highest_NQR_line_MHz": 79.1}}}, "structure": {"cell": {"a": 12.019}, "sites": [["Cs", "8c", 0.25, 0.25, 0.25], ["Pu", "4a", 0, 0, 0], ["I", "24e", 0.2496, 0, 0]], "relaxed_in": "r²SCAN+U (U = 1 eV on Pu)", "starting_structure": "a calculated one from the Alexandria database"}, "ground_state": {"method": "r²SCAN+U", "program": "dft", "energy_above_hull_meV_per_atom": 11, "magnetic_order": "antiferromagnetic"}, "notes_on_the_results": {"notes": ["In 10²¹ V/m², Vzz comes out as −19.8 (asymmetry 0.00) at Pu. That isn't given as a value, since the f shell may be partly filled, and this calculation can't be relied on for which of its orbitals are filled.", "Among the atoms of I, Vzz lies along 3 different directions.", "By Löwdin's projections, I's p orbital along the axis of Vzz holds 1.66 electrons, and the two across it 1.79 each on average. These counts move charge from anions to cations, so they compare only between sites with like neighbours, and to about 0.03 electron. In our tests an imbalance of under 0.2 electron followed the gradient poorly.", "The remaining notes are on the crystal's structure and ground state.", "The ground state's moments on plutonium are the spins alone, without the orbital moments that spin–orbit coupling brings. The real moments on plutonium, and their order, may be quite different, or they may vanish.", "An order of the f orbitals strains the crystal by up to 1.5% and shifts atoms by up to 0.02 Å, which is averaged out in the structure that is given.", "The electrons with a U may settle in several states, and this is the lowest that a search found in this cell. An order of f orbitals can distort a crystal far more here than it really does.", "The ground state's band edges weren't searched for again with spin–orbit coupling, so its gap with that may be too wide."]}, "run_times": {"this_property": ["r²SCAN+U single point with electric field gradients (18 atoms, 64 k-points, spin-polarised): 30 s on 16 vCPUs (AMD EPYC).", "r²SCAN+U single point (18 atoms, 64 k-points, spin-polarised): 1.9 min on 16 vCPUs (Intel Xeon).", "Together these used 38 vCPU-minutes."]}}